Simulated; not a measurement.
{"material": "Fm-3m LaH₂(111) on P4/mmm TiAl(110)", "family": "joints between two conductors", "design": {"substrate": "TiAl", "film": "LaH2", "fit": 1}, "method": "One abrupt interface between two stoichiometric slabs in vacuum, at 0 K, with the film strained to the substrate. Indices are on the axes of each space group's standard setting. Each crystal was relaxed beforehand in r²SCAN+rVV10 in VASP. The learned potential PET-MAD ranked its faces and endings, and with D3 chose the arrangement, and but for magnetic metals and some other magnets set the film's thinning and inner displacements and each slab's far face, which DFT holds as they are. r²SCAN+rVV10 in our DFT code (PAW, 480 eV, dipole correction) relaxed up to 6 Å on each side of the interface, and the same atoms of each slab alone, for up to three pairs of endings. The values are those of the pair with the highest work of separation less the cost of its two cuts, which is the potential's less what the bare slabs gain in DFT.", "check_against_measurements": {"summary": "The works were compared with published values for 30 pairs. The 6 pairs of solid elements, whose values rest on estimated surface energies, were 0.27 J/m² off (root mean square), but the 24 of a metal on a carbide, nitride or boride, mostly measured as liquid drops and then raised by 28% (the median by which the solid metals' calculated surface energies exceed their liquids' measured surface tensions), were 1.3 J/m² too high on average, and their differences hardly beat predicting none (1.15 against 1.26 J/m²). The work functions of 41 faces, nearly all of elements, were 0.31 eV off, and 0.11 eV too low on average. Works between other compounds, and the distance, are unchecked. About a fifth of the library was added after this comparison: most of its magnets, ordered alloys and semimetals, every crystal of over 24 atoms, and those with Pr, Nd or a noble gas.", "properties": {"work of separation": {"bar": "missed, with an error in a change of 1.18 J/m², against a bar of 0.45 and 1.44 for predicting no change", "least_change_taken_as_resolved": "1.45 J/m²"}, "contact potential": {"bar": "missed, with an error in a change of 0.41 eV, against a bar of 0.30 and 0.82 for predicting no change", "least_change_taken_as_resolved": "0.45 eV"}}}, "warnings": ["Nothing tests how far the two crystals would react in time, or whether this interface could be grown. Other faces, endings or oxygen contents can give very different values."], "caution": "Some of these results are doubtful; see the notes after them.", "substrate": {"formula": "TiAl", "space_group": "P4/mmm", "lattice_lengths_A": [2.806, 2.806, 4.061], "face": "(110)", "cells_in_the_ending": 1, "outer_planes_before_relaxing": "TiAl, TiAl at 2.0 Å", "on_the_relaxed_bare_face": "each element's outermost atom lies at a depth of 0.0 Å for Al and 0.0 Å for Ti", "bare_work_function_eV": 4.2}, "film": {"formula": "LaH2", "space_group": "Fm-3m", "lattice_lengths_A": [5.651, 5.651, 5.651], "face": "(111)", "cells_in_the_ending": 1, "outer_planes_before_relaxing": "H, La at 0.8 Å, H at 1.6 Å", "on_the_relaxed_bare_face": "each element's outermost atom lies at a depth of 0.0 Å for H and 0.9 Å for La", "note": "The lattice lengths are the unstrained crystal's, and the bare levels the strained film's.", "bare_work_function_eV": 2.66}, "fit": "6 cells of LaH₂(111) on 5 of TiAl(110), with [10-1] along [1-10], in 80.6 Å² and 132 atoms; the film is strained by −0.7% and −2.2% in the plane and +0.7% along its normal", "values": {"work_of_separation_J_per_m2": 1.73, "shortest_distance_across_A": 1.87, "contact_potential_eV": -1.54}, "standard_errors": {}, "definitions": {"work_of_separation_J_per_m2": "The energy to part the interface into two relaxed slabs, with the film still strained.", "shortest_distance_across_A": "The shortest distance between an atom of the substrate and one of the film.", "contact_potential_eV": "The film's work function less the substrate's, on the bare faces that join."}, "search": ["the learned potential PET-MAD, with D3's dispersion, relaxed 32 placings, and has a work of separation of 1.88 J/m² for this one", "TiAl ends, before relaxing and in one cell of its face, in TiAl, TiAl at 2.0 Å", "LaH₂ ends, before relaxing and in one cell of its face, in H, La at 0.8 Å, H at 1.6 Å", "TiAl's (110) is (100) on the fcc-like axes that are often used for it"], "other_endings": [], "bonding": "shortest distance across 1.87 Å (H–Ti, the film's atom first); contacts within 1.17 times their covalent radii and 0.7 Å of both atoms' shortest: H–Ti 6.2 per nm² at 1.87–2.00 Å, La–Al 9.9 per nm² at 3.09–3.75 Å", "structure": {"cell_A": [[3.969, 0.0, 0.0], [0.0, 20.307, 0.0], [0.0, 0.0, 38.4]], "symbols": "Ti Al Ti Al Ti Al Ti Al Ti Al Ti Al Ti Al Ti Al Ti Al Ti Al Ti Al Ti Al Ti Al Ti Al Ti Al Ti Al Ti Al Ti Al Ti Al Ti Al Ti Al Ti Al Ti Al Ti Al Ti Al Ti Al Ti Al Ti Al Ti Al Ti Al H La H H La H H La H H La H H La H H La H H La H H La H H La H H La H H La H H La H H La H H La H H La H H La H H La H H La H H La H H La H H La H H La H H La H H La H", "substrate_atoms": 60, "positions_from_the_learned_potential_A": [[1.98, 20.31, 7.48], [3.97, 2.03, 7.48], [0.0, 20.3, 9.45], [1.98, 2.03, 9.41], [1.98, 20.31, 11.41], [3.97, 2.03, 11.41], [0.01, 0.02, 13.33], [1.98, 2.04, 13.33], [2.0, 0.08, 15.23], [0.0, 2.05, 15.37], [0.04, 20.3, 17.26], [2.03, 2.02, 17.34], [1.98, 4.06, 7.48], [3.97, 6.09, 7.48], [0.0, 4.06, 9.45], [1.98, 6.09, 9.41], [1.98, 4.06, 11.41], [3.97, 6.09, 11.41], [3.96, 4.05, 13.34], [1.97, 6.09, 13.37], [1.97, 4.01, 15.28], [3.92, 6.06, 15.31], [0.01, 4.08, 17.36], [1.89, 6.02, 17.12], [1.98, 8.12, 7.48], [3.97, 10.15, 7.48], [0.0, 8.12, 9.45], [1.98, 10.15, 9.41], [1.98, 8.12, 11.41], [3.97, 10.15, 11.41], [3.96, 8.14, 13.37], [1.98, 10.17, 13.42], [1.95, 8.11, 15.34], [3.95, 10.14, 15.46], [3.77, 7.92, 17.39], [1.98, 10.07, 17.38], [1.98, 12.18, 7.48], [3.97, 14.21, 7.48], [0.0, 12.18, 9.45], [1.98, 14.21, 9.41], [1.98, 12.18, 11.41], [3.97, 14.21, 11.41], [0.0, 12.19, 13.43], [1.99, 14.19, 13.42], [2.0, 12.2, 15.46], [0.02, 14.23, 15.53], [0.06, 12.12, 17.5], [2.04, 14.3, 17.54], [1.98, 16.24, 7.48], [3.97, 18.27, 7.48], [0.0, 16.24, 9.45], [1.98, 18.27, 9.41], [1.98, 16.24, 11.41], [3.97, 18.27, 11.41], [0.01, 16.21, 13.38], [1.99, 18.26, 13.36], [2.01, 16.23, 15.35], [0.02, 18.3, 15.27], [0.03, 16.52, 17.4], [2.02, 18.37, 17.03], [0.29, 19.94, 30.92], [0.29, 1.9, 30.0], [2.27, 0.79, 29.24], [0.29, 1.91, 27.66], [2.27, 0.79, 26.79], [0.29, 19.98, 25.94], [2.27, 0.79, 24.33], [0.27, 19.98, 23.5], [0.27, 1.94, 22.65], [0.22, 19.91, 21.14], [0.21, 1.92, 20.17], [0.13, 20.05, 19.15], [2.27, 16.56, 30.92], [2.27, 18.83, 30.0], [0.29, 17.71, 29.24], [2.27, 18.83, 27.66], [0.29, 17.71, 26.79], [2.27, 16.6, 25.94], [0.29, 17.71, 24.33], [2.26, 16.6, 23.52], [2.24, 18.84, 22.63], [2.19, 16.63, 21.06], [2.17, 18.8, 20.07], [0.14, 17.36, 19.25], [0.29, 13.17, 30.92], [0.29, 15.44, 30.0], [2.27, 14.32, 29.24], [0.29, 15.45, 27.66], [2.27, 14.33, 26.79], [0.29, 13.22, 25.94], [2.27, 14.33, 24.33], [0.3, 13.2, 23.56], [0.27, 15.48, 22.77], [0.24, 13.08, 21.18], [0.21, 15.3, 20.37], [2.2, 14.31, 21.34], [2.27, 9.79, 30.92], [2.27, 12.06, 30.0], [0.29, 10.94, 29.24], [2.27, 12.06, 27.66], [0.29, 10.95, 26.79], [2.27, 9.83, 25.94], [0.29, 10.94, 24.33], [2.3, 9.82, 23.51], [2.28, 12.09, 22.76], [2.47, 9.91, 21.1], [2.23, 12.15, 20.28], [0.24, 11.33, 19.3], [0.29, 6.4, 30.92], [0.29, 8.67, 30.0], [2.27, 7.55, 29.24], [0.29, 8.68, 27.66], [2.27, 7.56, 26.79], [0.29, 6.45, 25.94], [2.27, 7.56, 24.33], [0.3, 6.46, 23.48], [0.33, 8.73, 22.66], [0.34, 6.57, 21.02], [0.5, 8.91, 20.18], [2.81, 7.66, 19.12], [2.27, 3.02, 30.92], [2.27, 5.29, 30.0], [0.29, 4.17, 29.24], [2.27, 5.29, 27.66], [0.29, 4.18, 26.79], [2.27, 3.06, 25.94], [0.29, 4.17, 24.33], [2.26, 3.07, 23.47], [2.28, 5.35, 22.62], [2.2, 3.09, 21.02], [2.3, 5.45, 20.12], [0.23, 4.2, 19.34]], "relaxed_positions_A": [[1.98, 20.31, 7.48], [3.97, 2.03, 7.48], [0.0, 20.3, 9.45], [1.98, 2.03, 9.41], [1.98, 20.31, 11.41], [3.97, 2.03, 11.41], [-0.0, 0.04, 13.34], [1.98, 2.04, 13.35], [1.98, 0.09, 15.26], [-0.01, 2.04, 15.42], [0.01, 20.3, 17.3], [2.01, 2.01, 17.38], [1.98, 4.06, 7.48], [3.97, 6.09, 7.48], [0.0, 4.06, 9.45], [1.98, 6.09, 9.41], [1.98, 4.06, 11.41], [3.97, 6.09, 11.41], [3.95, 4.03, 13.35], [1.97, 6.09, 13.39], [1.95, 4.0, 15.31], [3.91, 6.05, 15.34], [-0.02, 4.06, 17.39], [1.86, 6.03, 17.17], [1.98, 8.12, 7.48], [3.97, 10.15, 7.48], [0.0, 8.12, 9.45], [1.98, 10.15, 9.41], [1.98, 8.12, 11.41], [3.97, 10.15, 11.41], [3.96, 8.15, 13.38], [1.98, 10.18, 13.44], [1.96, 8.11, 15.35], [3.95, 10.14, 15.48], [3.74, 7.93, 17.41], [1.97, 10.07, 17.4], [1.98, 12.18, 7.48], [3.97, 14.21, 7.48], [0.0, 12.18, 9.45], [1.98, 14.21, 9.41], [1.98, 12.18, 11.41], [3.97, 14.21, 11.41], [-0.0, 12.19, 13.44], [1.99, 14.19, 13.44], [1.98, 12.2, 15.5], [0.01, 14.23, 15.56], [0.07, 12.11, 17.53], [2.03, 14.29, 17.55], [1.98, 16.24, 7.48], [3.97, 18.27, 7.48], [0.0, 16.24, 9.45], [1.98, 18.27, 9.41], [1.98, 16.24, 11.41], [3.97, 18.27, 11.41], [0.0, 16.19, 13.39], [1.99, 18.26, 13.38], [2.0, 16.21, 15.37], [0.01, 18.3, 15.3], [0.01, 16.51, 17.45], [2.0, 18.36, 17.07], [0.32, 19.92, 30.96], [0.33, 1.88, 30.04], [2.31, 0.77, 29.27], [0.32, 1.89, 27.69], [2.31, 0.77, 26.82], [0.32, 19.97, 25.98], [2.31, 0.77, 24.37], [0.3, 19.95, 23.5], [0.3, 1.93, 22.67], [0.23, 19.91, 21.16], [0.25, 1.93, 20.23], [0.13, 20.1, 19.15], [2.31, 16.54, 30.96], [2.31, 18.81, 30.04], [0.32, 17.69, 29.27], [2.31, 18.81, 27.69], [0.32, 17.7, 26.82], [2.31, 16.58, 25.98], [0.32, 17.69, 24.37], [2.29, 16.6, 23.55], [2.28, 18.83, 22.64], [2.23, 16.63, 21.07], [2.19, 18.82, 20.13], [0.13, 17.37, 19.26], [0.32, 13.15, 30.96], [0.33, 15.42, 30.04], [2.31, 14.3, 29.27], [0.32, 15.43, 27.69], [2.31, 14.31, 26.82], [0.32, 13.2, 25.98], [2.31, 14.31, 24.37], [0.33, 13.17, 23.59], [0.3, 15.47, 22.77], [0.25, 13.07, 21.2], [0.25, 15.33, 20.41], [2.24, 14.32, 21.36], [2.31, 9.77, 30.96], [2.31, 12.04, 30.04], [0.32, 10.92, 29.27], [2.31, 12.04, 27.69], [0.32, 10.93, 26.82], [2.31, 9.81, 25.98], [0.32, 10.92, 24.37], [2.35, 9.81, 23.54], [2.31, 12.07, 22.75], [2.56, 9.89, 21.11], [2.23, 12.14, 20.31], [0.24, 11.35, 19.31], [0.32, 6.39, 30.96], [0.33, 8.65, 30.04], [2.31, 7.54, 29.27], [0.32, 8.66, 27.69], [2.31, 7.54, 26.82], [0.32, 6.43, 25.98], [2.31, 7.54, 24.37], [0.33, 6.44, 23.49], [0.38, 8.71, 22.65], [0.4, 6.58, 21.03], [0.57, 8.9, 20.22], [2.85, 7.66, 19.18], [2.31, 3.0, 30.96], [2.31, 5.27, 30.04], [0.32, 4.15, 29.27], [2.31, 5.28, 27.69], [0.32, 4.16, 26.82], [2.31, 3.04, 25.98], [0.32, 4.16, 24.37], [2.29, 3.05, 23.5], [2.32, 5.33, 22.65], [2.25, 3.08, 21.03], [2.36, 5.42, 20.18], [0.27, 4.18, 19.33]], "largest_force_eV_per_A": 0.014}, "notes_on_the_results": {"warnings": ["The joined cell has rearranged, moving an atom of H in LaH₂ by 2.1 Å, and another search could end elsewhere."]}, "run_times": ["structure search with the learned potential PET-MAD and D3 (132 atoms): 263 s on 16 vCPUs (AMD EPYC).", "r²SCAN+rVV10 relaxation of a slab in our DFT code, 3 runs (60 to 132 atoms): 69 to 444 s each on 16 vCPUs (Intel Xeon).", "r²SCAN+rVV10 single point of a slab in our DFT code, 3 runs (60 to 132 atoms): 56 to 218 s each on 16 vCPUs (Intel Xeon)."]}